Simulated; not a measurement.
{"formula": "Li", "space_group": "Im-3m", "property": "a first look at the mean thermal expansion and, from orthorhombic up, each axis's", "method": {"name": "quasi-harmonic phonons in a learned potential, starting from the crystal as relaxed in r²SCAN", "program": "the learned potential PET-MAD", "settings": {"potential": "PET-MAD"}, "run_in": "PET-MAD", "by_quantity": ["bulk modulus: PET-MAD, Reuss's bound at 300 K, on a structure that the potential relaxed and DFT didn't", "Grüneisen parameter, linear thermal expansion: PET-MAD, quasi-harmonic to first order, on a structure that the potential relaxed and DFT didn't, at 300 K", "heat capacity: PET-MAD, quasi-harmonic to first order, at constant pressure, on a structure that the potential relaxed and DFT didn't, at 300 K"], "in_general": "The potential, not DFT, relaxes the crystal, whose phonons are calculated with it pulled and pushed. Grüneisen's relation gives the expansion, at the volume of 0 K. A potential's phonons can change erratically with strain. Which axis expands most is often wrong. The potential gives the forces and stresses. Our own scripts relax the crystal and take its compliance and force constants by finite differences, phonopy interpolates those, and the scripts sum over the modes.", "caveats": ["This first-order formula was chosen here over the full quasi-harmonic one because it matched measured expansions better, and this crystal may have been among those compared."]}, "structure": {"cell": {"a": 3.477}, "sites": [["Li", "2a", 0, 0, 0]], "relaxed_in": "r²SCAN", "starting_structure": "a measured one from the Crystallography Open Database"}, "values": {"mean_linear_thermal_expansion_at_300_K_by_a_learned_potential_in_10⁻⁶/K": 35.4, "mean_linear_thermal_expansion_from_300_to_1000_K_by_a_learned_potential_in_10⁻⁶/K": null, "mean_Grüneisen_parameter_at_300_K_by_a_learned_potential": 0.69, "thermal_pressure_coefficient_at_300_K_by_a_learned_potential_in_MPa/K": 1.2, "Reuss_bulk_modulus_at_300_K_by_a_learned_potential_in_GPa": "10.7 (and 12.0 at 0 K without vibrations)", "heat_capacity_at_constant_pressure_at_300_K_by_a_learned_potential_in_J/(K·mol_of_atoms)": 23.3, "thermal_expansion_along_a_at_300_K_by_a_learned_potential_in_10⁻⁶/K": 35.4, "thermal_expansion_along_b_at_300_K_by_a_learned_potential_in_10⁻⁶/K": 35.4, "thermal_expansion_along_c_at_300_K_by_a_learned_potential_in_10⁻⁶/K": 35.4}, "notes_on_the_results": {"notes": ["Thermal expansion, quasi-harmonic to first order, in the learned potential PET-MAD, which learned r²SCAN. The potential itself relaxed the crystal, to 21.29 Å³ per atom, and every value here is for that structure, which DFT didn't relax. The phonons are on a dense mesh, with the crystal pulled and pushed a little. It leaves out electrons, spins, defects, melting and other changes of phase, and any anharmonicity beyond the modes' shift with strain.", "At 300 K the mean linear coefficient is 35.4 × 10⁻⁶/K. The mean coefficient is 16.0 at 100 K, 30.8 at 200 K, 37.2 at 400 K and 38.1 at 500 K. By 700 K its mean length has changed by over 1.7%, beyond which this first-order theory isn't trusted. At face value, and if the crystal stays solid, it gives an average of 38.4 from 300 to 1000 K, which isn't counted as a result. The modes and the stiffness are kept as at 0 K, so a real crystal's coefficient usually rises further when hot.", "At 300 K the coefficient is the mean Grüneisen parameter, 0.69, times the heat capacity, 1.74 J/(K cm³), over three times the bulk modulus, 11.3 GPa by Reuss's bound, all at the volume that zero-point motion gives at 0 K. The first two multiply to the thermal pressure coefficient, by which the pressure rises at fixed volume: 1.20 MPa/K.", "The lowest third of the modes, at 118 cm⁻¹ on average, have a Grüneisen parameter of 0.26, and add 4.6 × 10⁻⁶/K to the mean coefficient. For the middle third (215 cm⁻¹) those are 0.76 and 13.0, and for the highest (284 cm⁻¹) 1.11 and 17.7.", "Zero-point motion changes the static crystal's volume by +2.08%, and warming to 300 K by a further +1.91%. That takes the bulk modulus from the static crystal's 12.0 GPa to 10.7. The heat capacity at 300 K is 22.8 J/(K·mol of atoms) at constant volume, and 23.3 at constant pressure."]}, "run_times": {"this_calculation": ["The learned potential PET-MAD, relaxation (1 atom): 11 s on 4 vCPUs (AMD EPYC).", "The learned potential PET-MAD, relaxation, and quasi-harmonic phonons in supercells (1-atom unit cell): 25 s on 4 vCPUs (AMD EPYC).", "Together these used 2.4 vCPU-minutes."]}}